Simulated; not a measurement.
{"formula": "K2Mn(SeO4)2·2H2O", "space_group": "P-1", "property": "effective masses", "method": {"name": "r²SCAN+U without spin–orbit coupling or phonons, as the bare bands' conductivity masses, averaged over each edge's carriers at 300 K", "program": "The DFT code and BoltzTraP2 26.3.1"}, "notes": ["A carrier's mass is the harmonic mean over directions.", "The distance to the next band is the least at one k-point, among the states within 0.1 eV of the edge.", "The moments are held in their order, which a real crystal may have lost at 300 K. Another order, even of nearly the same energy, can halve or double a heavy mass.", "Values are capped at 50 mₑ. A heavier mass is only rough, and the interpolation's noise can make it far too light.", "These masses can depend strongly on the U, and with the same U two codes differed by a quarter in one of our tests. Real carriers in such a crystal may hop as small polarons, which are left out.", "The remaining notes are on the crystal's structure and ground state.", "In our tests on oxides of divalent Mn or Ni, the gap in r²SCAN with a U was mostly too narrow, by up to 1.8 eV.", "r²SCAN+U can choose the wrong magnetic order, or give one to a crystal that really has none."], "caution": "Some of these results are doubtful; see the notes after them.", "structure": {"cell": {"a": 5.669, "b": 6.516, "c": 7.494, "alpha": 109.82, "beta": 97.27, "gamma": 105.22}, "sites": [["K", "2i", 0.2762, 0.6802, 0.2688], ["Mn", "1a", 0, 0, 0], ["H", "2i", 0.1324, -0.0163, 0.6801], ["H", "2i", 0.1478, 0.1546, 0.3976], ["Se", "2i", 0.3653, 0.6915, 0.7723], ["O", "2i", 0.0331, 1.0085, 0.2988], ["O", "2i", 0.1577, 0.7186, 0.9094], ["O", "2i", 0.269, 0.4273, 0.6091], ["O", "2i", 0.3967, 0.881, 0.6697], ["O", "2i", 0.3627, 0.2635, 0.0847]], "relaxed_in": "r²SCAN+U (U = 1.7 eV on Mn)", "starting_structure": "a measured one from the Crystallography Open Database"}, "values": {"electron_mass_mₑ": 0.58, "electron_masses_by_direction_mₑ": {"at 4° from a": 0.52, "at 17° from [011]": 0.56, "at 5° from [01−1]": 0.69}, "electron_density_of_states_mass_mₑ": 0.57, "effective_density_of_conduction_states_at_300_K_per_cm3": 1.1e+19, "distance_to_the_next_conduction_band_of_its_spin_eV": 1.12, "hole_mass_mₑ": 43, "hole_masses_by_direction_mₑ": {"along [111]": 17, "at 6° from [1−10]": "over 50", "at 5° from [11−1]": "over 50"}, "hole_density_of_states_mass_mₑ": 18, "effective_density_of_valence_states_at_300_K_per_cm3": 1.9e+21, "distance_to_the_next_valence_band_of_its_spin_eV": 0.02}, "ground_state": {"method": "r²SCAN+U", "program": "dft", "energy_above_hull_meV_per_atom": 0, "magnetic_order": "antiferromagnetic"}, "notes_on_the_results": {"notes": ["Holes: 17.0 mₑ along [111], 150 at 6° from [1−10] and 290 at 5° from [11−1], with a harmonic mean of 43.3. Their density-of-states mass, with all bands and valleys, is 17.6 mₑ. At the edge's own wavevector, the next band of its spin lies 0.09 eV lower. Among the states within 0.1 eV of the edge, that vertical distance falls to about 0.02 eV.", "The magnetic cell is twice as large as the crystal's primitive cell. That folds the bands, so the next band can be the same one, brought from another wavevector."], "on_the_method": {"known_error": "We have no test on magnets or on bands as narrow as its holes', whose masses depend strongly on the functional and the U, and whose real carriers often hop as small polarons."}}, "run_times": {"this_property": ["r²SCAN+U single point with band energies, 5 runs (38 atoms, 105 k-points, spin-polarised): from 69 s (bands at 68 k-points) to 3.8 min (bands at 320 k-points) on 16 vCPUs (AMD EPYC), summing to 11 min.", "BoltzTraP2, band interpolation and Boltzmann transport (38 atoms, 6 bands, 421 irreducible k-points): 6 s on 4 vCPUs (AMD EPYC).", "Together these used 3.0 vCPU-hours."]}}